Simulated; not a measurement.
{"formula": "InAlIrO6", "space_group": "P-31c", "property": "dielectric response", "method": {"name": "r²SCAN finite displacements for the vibrations and the Born charges, by forces and Berry phases, and HSE06 perturbation theory for the electronic permittivity, at 0 K, in its magnetic order and averaged over that order's domains", "program": "dft", "known_error": "In our tests of this method on magnetic insulators in which HSE06 gave a value, most of them with a U, the electronic permittivity was typically 5% from the measured one (12 crystals, whose mean errors reached 10%), and the static one typically 7% (15, many measured at room temperature, whose mean errors reached 21%), but no tested crystal had a moment on a 4d or 5d metal."}, "notes": ["Perturbation theory here doesn't take r²SCAN with spin, so the electronic permittivity is HSE06's, on the same structure.", "The indices and the reflectance, at normal incidence, hold well below the gap and above the vibrations, and the polarisability is by Clausius and Mossotti's relation. A single permittivity is a mean over directions, and the single index and the reflectance follow from the mean electronic permittivity. The principal indices are listed lowest first, and the birefringence is their spread.", "Tensors have x along a and y in the plane of a and b, and a Born tensor is that of the atom at its site's listed position, with a row for each direction of the field.", "The listed frequencies are harmonic, at Γ and transverse, with each degenerate set given once. Stability away from Γ wasn't calculated.", "The values leave out spin–orbit coupling.", "The remaining notes are on the crystal's structure and ground state.", "The magnetic orders were compared without spin–orbit coupling, which is strong on Ir, and can change which is lowest.", "r²SCAN can choose the wrong magnetic order, or give one to a crystal that really has none."], "caution": "Some of these results are doubtful; see the notes after them.", "values": {"static_permittivity": 17.5, "electronic_permittivity": 6.77, "ionic_permittivity": 10.8, "refractive_index": 2.6, "principal_refractive_indices": [2.428, 2.684, 2.684], "birefringence": 0.256, "reflectance_below_the_gap": 0.198, "electronic_polarisability_Å3_per_formula_unit": 15.4, "static_permittivity_tensor": [[17.8, 0, 0], [0, 17.8, 0], [0, 0, 17.0]], "electronic_permittivity_tensor": [[7.21, 0, 0], [0, 7.21, 0], [0, 0, 5.89]], "born_charges_e": [{"site": "In", "mean": 4.2, "tensor": [[3.64, -1.46, 0], [1.46, 3.64, 0], [0, 0, 5.31]]}, {"site": "Al", "mean": 3.13, "tensor": [[4.35, 0, 0], [0, 4.35, 0], [0, 0, 0.68]]}, {"site": "Ir", "mean": 6.13, "tensor": [[6.54, 0, 0], [0, 6.54, 0], [0, 0, 5.31]]}, {"site": "O", "mean": -2.24, "tensor": [[-3.1, -0.19, 0.95], [-0.76, -1.74, 0.01], [1.11, -0.3, -1.88]]}], "infrared_active_frequencies_cm-1": [139, 155, 182, 207, 255, 337, 337, 405, 484, 534, 550, 626, 635, 681], "permittivity_that_each_adds": [0.86, 2.43, 1.04, 0.5, 0.0, 1.52, 0.06, 0.1, 0.6, 2.76, 0.08, 0.05, 0.65, 0.11], "other_optical_frequencies_cm-1": [102, 129, 193, 239, 290, 351, 357, 377, 403, 406, 478, 547, 551, 600, 621, 626, 649, 726, 747, 747], "highest_polar_longitudinal_frequency_cm-1": 746}, "structure": {"cell": {"a": 4.991, "c": 9.112}, "sites": [["In", "2b", 0, 0, 0], ["Al", "2c", "1/3", "2/3", 0.25], ["Ir", "2d", "2/3", "1/3", 0.25], ["O", "12i", 0.0054, 0.3606, 0.1373]], "relaxed_in": "r²SCAN", "starting_structure": "a calculated one from the Alexandria database"}, "ground_state": {"method": "r²SCAN", "program": "dft", "energy_above_hull_meV_per_atom": 42, "magnetic_order": "antiferromagnetic", "kind_of_order_is_decided_in_this_method": false}, "notes_on_the_results": {"notes": ["Of the 10.8 that the ions add to the mean permittivity, 2.76 comes from the vibration at 534 cm⁻¹ (kinetic energy 80% O and 15% Al), 2.43 from that at 155 cm⁻¹ (63% In and 27% O) and 1.52 from that at 337 cm⁻¹ (86% O and 12% Ir). The lowest vibration that adds 0.1 or more is at 139 cm⁻¹ (94% In), and adds 0.86. The polar vibrations' mean frequency, weighted by what each adds and taken over inverse squares, is 223 cm⁻¹.", "The lowest optical vibration's kinetic energy is 66% Ir and 26% O, and the highest one's 84% O.", "Where the gap without exact exchange is narrow or closed, as it is here, HSE06's electronic permittivity can be far off.", "The structure's symmetry forbids piezoelectricity.", "For comparison, the crystal was relaxed again and calculated wholly in PBEsol, with a U of 2.5 eV on Ir. Its volume there is 0.1% smaller. Its gap on the k-mesh is then 0.39 eV. That gives a mean electronic permittivity of 13.86 and a static one of 24.1, with the lowest vibration at 100 cm⁻¹. That relaxation, and any run in PBEsol with phonons or Berry phases, count in this record's times, but not in its values.", "The remaining notes are on the crystal's structure and ground state.", "The magnetic order is undecided, since the states that were compared may fill their orbitals differently.", "Without a U, the gap in r²SCAN of a compound with moments on an open d shell can be several times too narrow."]}, "run_times": {"this_property": ["r²SCAN finite-difference Γ-point phonons with their ground state (36 atoms, 96 k-points, spin-polarised): 11 min on 16 vCPUs (AMD EPYC).", "r²SCAN single point with Berry-phase polarisation, 28 runs (36 atoms, 160 k-points, spin-polarised): 16 s to 4.1 min each on 16 vCPUs, summing to 59 min.", "HSE06 single point (36 atoms, 24 k-points, spin-polarised): 43 s on 16 vCPUs (AMD EPYC).", "HSE06 DFPT permittivity and Born charges with their ground state (36 atoms, 24 k-points, further k-points of its own for the field's response, spin-polarised): 23 min on 32 vCPUs (Intel Xeon).", "PBEsol+U single point, 6 runs (36 atoms, 24 k-points, spin-polarised): 22 to 50 s each on 4 vCPUs (Intel Xeon), summing to 3.8 min.", "PBEsol+U single point, 2 runs (36 atoms, spin-polarised): 11 s (90 k-points) and 47 s (128 k-points) on 16 vCPUs.", "PBEsol+U search for the lowest filling of the orbitals (36 atoms, 12 k-points, spin-polarised, light settings): 17 s on 4 vCPUs (Intel Xeon).", "PBEsol+U relaxation (36 atoms, 54 k-points, spin-polarised, 6 steps): 28 s on 16 vCPUs (Intel Xeon).", "PBEsol+U single point with band energies, 3 runs (36 atoms, 90 k-points, spin-polarised): from 34 s (bands at 130 k-points) to 43 s (bands at 62 k-points) on 16 vCPUs, summing to 1.9 min.", "PBEsol+U DFPT Γ-point phonons, permittivity and Born charges with their ground state (36 atoms, 90 k-points, further k-points of its own for the field's response, spin-polarised): 15 min on 16 vCPUs (Intel Xeon).", "Together these used 36 vCPU-hours."]}}